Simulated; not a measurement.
{"formula": "PtCu5", "space_group": "Cm", "property": "relaxed structure and formation energy", "method": {"name": "r²SCAN", "program": "dft", "known_error": "On alloys and other crystals with few anions or none in our tests, it missed measured formation enthalpies by 0.05 eV per atom and volumes by 1.5% on average. Its competing phases and elements may have used any of our builds. Put on one zero, their energies agreed within 0.13 meV per atom in nine of ten, but about one magnetic run in fifty ended in another state."}, "notes": ["A learned potential took the relaxation's first steps, and DFT finished it. No distortion of lower symmetry was looked for, except any that an order of spins or orbitals brings, so the crystal may be unstable against one.", "The values with spin–orbit coupling rest on a further run, with no atom moved. All the others leave it out.", "The hull is built from a list of measured and predicted phases of these elements, in the same method. Most of those were relaxed by a learned potential and then loosely by DFT, which in a few left the potential's cell as it was.", "In our tests the cohesive energies of 22 transition metals missed by 0.4 eV per atom on average, and a compound carries its elements' errors in proportion.", "The states at the Fermi level are averaged over about 0.1 eV.", "A label such as Cu1 counts that element's sites, in the structure's order.", "The formation energy is relative to fcc Pt and fcc Cu."], "structure": {"cell": {"a": 9.464, "b": 2.696, "c": 6.01, "beta": 106.81}, "sites": [["Pt", "2a", 0, 0, 0], ["Cu", "2a", 0.0434, 0, 0.5851], ["Cu", "2a", 0.329, 0, 0.6553], ["Cu", "2a", 0.3723, 0, 0.2606], ["Cu", "2a", 0.6677, 0, 0.3409], ["Cu", "2a", 0.7135, 0, 0.9147]], "relaxed_in": "r²SCAN", "before_relaxation": {"source": "a calculated one from the Alexandria database", "space_group": "Cm", "cell": {"a": 9.578, "b": 2.722, "c": 6.113, "beta": 106.9}, "sites": [["Pt", "2a", 0, 0, 0], ["Cu", "2a", 0.0451, 0, 0.5894], ["Cu", "2a", 0.3293, 0, 0.6574], ["Cu", "2a", 0.3751, 0, 0.2642], ["Cu", "2a", 0.6679, 0, 0.3406], ["Cu", "2a", 0.715, 0, 0.9208]]}}, "values": {"formation_energy_eV_per_atom": -0.067, "energy_above_hull_meV_per_atom": 44, "cohesive_energy_eV_per_atom": 4.26, "band_gap_eV": 0.0, "states_at_fermi_level_per_eV_per_atom": 0.32, "unenhanced_sommerfeld_coefficient_mJ_per_K2_per_mol_of_atoms": 0.75, "density_g_per_cm3": 11.6, "volume_Å3_per_atom": 12.23, "magnetic_order": "none", "formation_energy_with_spin_orbit_eV_per_atom": -0.062, "band_gap_with_spin_orbit_eV": 0.0, "states_at_fermi_level_with_spin_orbit_per_eV_per_atom": 0.33, "dimensions_of_bonding": 3, "is_polar": true, "nearest_neighbours_Å": {"Cu–Cu": 2.46, "Pt–Cu": 2.58}, "neighbours": {"Pt": "10 Cu at 2.58 to 2.64 Å and 2 Pt at 2.70 Å [anticuboctahedron]", "Cu1": "11 Cu at 2.52 to 2.70 Å and 1 Pt at 2.64 Å [anticuboctahedron]", "Cu2": "10 Cu at 2.46 to 2.70 Å and 2 Pt at 2.61 Å [anticuboctahedron]", "Cu3": "10 Cu at 2.52 to 2.70 Å and 2 Pt at 2.61 Å [anticuboctahedron]", "Cu4": "10 Cu at 2.46 to 2.72 Å and 2 Pt at 2.58 Å [anticuboctahedron]", "Cu5": "9 Cu at 2.54 to 2.72 Å and 3 Pt (2 at 2.60 and 1 at 2.61 Å) [anticuboctahedron]"}, "lowest_mixture_of_other_formulas": [{"formula": "PtCu7", "space_group": "Fm-3m", "share_of_atoms": 0.667, "formation_energy_eV_per_atom": -0.088, "structure_is_from": "Alexandria"}, {"formula": "PtCu3", "space_group": "Pm-3m", "share_of_atoms": 0.333, "formation_energy_eV_per_atom": -0.158, "structure_is_from": "the Materials Project"}], "energy_above_that_mixture_meV_per_atom": 44}, "notes_on_the_results": {"notes": ["Another structure of this formula, one from Alexandria in space group Cmmm, lies 35 meV per atom below the crystal. That structure has a formation energy of −0.102 eV per atom and 12.2 Å³ per atom, and is listed with 6 atoms in its primitive cell. On its own mesh of k-points, that structure's gap is zero in r²SCAN.", "No lower state came from starting with parallel or opposed spins."]}, "run_times": {"relaxation_and_ground_state": ["The learned potential PET-MAD, first guess at the structure, which DFT may not use (6 atoms): 10 s on 4 vCPUs (AMD EPYC).", "r²SCAN single point, 8 runs (6 atoms): from 17 s (120 k-points, spin-polarised) to 63 s (1,152 k-points) on 4 vCPUs (Intel Xeon), summing to 4.4 min.", "r²SCAN single point, 4 runs (12 atoms, spin-polarised, light settings): from 21 s to 47 s (both of those: 240 k-points) on 16 vCPUs (Intel Xeon), summing to 2.0 min.", "r²SCAN relaxation, 2 runs (6 atoms): 8 s (480 k-points, 7 steps) and 21 s (1,152 k-points, 5 steps) on 16 vCPUs.", "r²SCAN single point with band energies (6 atoms, 750 k-points, bands at 777 k-points): 31 s on 16 vCPUs (Intel Xeon).", "r²SCAN single point with density of states (6 atoms, 270 k-points, 2,160-point k-mesh for the density of states): 9 s on 16 vCPUs (AMD EPYC).", "r²SCAN+SOC single point with density of states (6 atoms, 270 k-points, 2,160-point k-mesh for the density of states): 23 s on 16 vCPUs (AMD EPYC).", "Together these used 75 vCPU-minutes."]}}